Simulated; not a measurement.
{"formula": "MgRh2Sn4", "space_group": "R-3m", "property": "Mössbauer parameters", "of": {"nucleus": "119Sn"}, "method": {"name": "r²SCAN", "program": "dft", "known_error": "In our tests its isomer shifts missed 27 measured ones by 0.12 mm/s on average, and its splittings were typically a quarter off, and too large for tin(II)."}, "notes": ["The parameters are for atoms at rest. Velocities are for the γ ray of 23.87 keV. The splitting has the sign of eQVzz, for the excited level's tabulated quadrupole moment Q of −132 mb (Stone, IAEA, INDC(NDS)-0833, 2021). A site's number counts its element's sites in the structure's order.", "The isomer shift is against CaSnO₃ or SnO₂, from the density at the nucleus by a straight line that is fitted to the measured shifts of 27 sites. How well it ranks similar crystals hasn't been tested.", "Spin–orbit coupling is left out, which can move the gradients at and beside Sn. In our tests it moved some heavy elements' by next to nothing, and Bi's in Bi₂Se₃ by over half."], "structure": {"cell": {"a": 4.395, "c": 27.497}, "sites": [["Mg", "3a", 0, 0, 0], ["Rh", "6c", 0, 0, 0.0989], ["Sn", "6c", 0, 0, 0.2], ["Sn", "6c", 0, 0, 0.3965]], "relaxed_in": "r²SCAN", "starting_structure": "a calculated one from the Alexandria database"}, "values": {"sites": {"Sn1": {"isomer_shift_mm_per_s": 1.75, "quadrupole_splitting_mm_per_s": -0.31, "Vzz_1e21_V_per_m2": 3.78, "asymmetry": 0, "Vzz_axis": "along c (towards a neighbouring Rh)"}, "Sn2": {"isomer_shift_mm_per_s": 1.93, "quadrupole_splitting_mm_per_s": -1.14, "Vzz_1e21_V_per_m2": 13.8, "asymmetry": 0, "Vzz_axis": "along c"}}, "mean_isomer_shift_mm_per_s": 1.84}, "ground_state": {"method": "r²SCAN", "program": "dft", "energy_above_hull_meV_per_atom": 27, "magnetic_order": "none"}, "notes_on_the_results": {"notes": ["By Löwdin's projections, Sn1's valence shell holds 1.36 s and 2.51 p electrons, of which the p orbital along the axis of Vzz holds 0.81 electrons, and the two across it 0.85 each on average; Sn2's valence shell holds 1.53 s and 2.91 p electrons, of which the p orbital along the axis of Vzz holds 0.92 electrons, and the two across it 1.00 each on average. These counts move charge from anions to cations, so they compare only between sites with like neighbours, and to about 0.03 electron. In our tests an imbalance of under 0.2 electron followed the gradient poorly. In a few test crystals an s electron was worth about +3.6 mm/s of shift, and a p electron −0.4."]}, "run_times": {"this_property": ["r²SCAN single point with electric field gradients (7 atoms, 2,700 k-points): 11 s on 16 vCPUs (AMD EPYC).", "r²SCAN single point with electric field gradients (7 atoms, 1,350 k-points): 20 s on 4 vCPUs (AMD EPYC).", "r²SCAN single point (7 atoms, 722 k-points): 23 s on 4 vCPUs (AMD EPYC).", "Together these used 5.8 vCPU-minutes."]}}